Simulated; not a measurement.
{"subject": "Diffusion of Be along the Σ5 (210)[001] symmetric tilt boundary of Cu (fcc)", "series": ["Solutes and the host's own atoms diffusing along the Σ5 (210)[001] symmetric tilt boundary of Cu (fcc), in which the moving element changes", "Diffusion of Be along grain boundaries of Cu (fcc), in which the boundary changes", "Diffusion of Be along the Σ5 (210)[001] symmetric tilt boundary of metals, in which the host changes"], "method": "Plane-wave PAW r²SCAN, at a cutoff of 450 eV, with no spin–orbit coupling, zero-point energy, tunnelling or entropy. The periodic cell has 180 sites and one defect, 8.8 Å from its images. Its size is fixed, as are the atoms at its second boundary, 12.3 Å away. The perfect crystal's cell has 108 sites, and meshes that are about as dense. A learned potential proposed the defect's forms and the hops between them, some of several atoms at once, within about 4.5 Å of the boundary. An optimiser of ours then relaxed on r²SCAN's forces the forms that might be lowest, and the forms and saddles of the lowest routes, aiming at 0.03 eV/Å, on 4 k-points and with a Gaussian smearing of 0.25 eV. Those runs had no spin. It passed by those of the host's hops that the potential, corrected by the case's DFT results, put about 0.3 eV or more under their route's top. Hops in which atoms pass from site to site in a ring round the cell were left out. Each relaxed hop was traced from end to end, in steps that move no atom by more than about 1 Å, so a short one may have no points but its ends and its top. No frequencies were calculated. Each energy is a single point on 27 k-points, with a search for lower electronic states, extrapolated from a smearing of 0.15 eV. There the program solves a few k-points and interpolates to the rest, and the search's trials take a coarser mesh. The other methods are such single points on r²SCAN's deciding structures, on 27 k-points, scaled to their own volume of Cu: PBEsol (360 eV, lengths × 0.9964) and RPBE (360 eV, lengths × 1.0269). Lengths, charges and moments are r²SCAN's. A route is a chain of hops that carries Be on without end, at least partly along the named direction, and its migration barrier is its highest point over that defect's lowest form. A guest and its vacancy or extra atom travel together, within about half the cell's width, so routes on which they part are left out. Each activation energy counts from the lowest state in its own cell, so where the boundary binds the mover it can have a higher one than the crystal and still carry more. An activation energy adds the cost of forming that defect from the lowest state of Be in the same cell, with the host's atoms taken from or given to the perfect crystal.", "known_errors": "In random cases without a gap, a second search, twice as hard and on another potential, changed the easiest direction's value by 0.03 eV on average (2% of the mean value), and by over 0.1 eV in 4 of 32, and the other direction's by 0.02 eV on average (1% of the mean value), and by over 0.1 eV in 3 of 32. In tests, mostly of metals' grain boundaries, a new search in a cell of about twice the area changed the easiest direction's value by 0.15 eV on average (8% of the mean value), and by over 0.1 eV in 7 of 12, and the other direction's by 0.13 eV on average (6% of the mean value), and by over 0.1 eV in 3 of 11. One ordered boundary or interface at 0 K isn't a real one, which is more disordered and has many routes.", "lab_check": "This sort missed its lab check, of activation energies in metals. Differences between guests in one metal were off by 0.41 eV, or 148% of their measured size. Differences between metals' self-diffusion were off by 0.50 eV, or 54% of their measured size. Most guests' measurements are of the triple product, which includes segregation, and were compared with the route's top over the guest in the perfect crystal. The median of three of our higher-energy boundaries stood for a polycrystal. Each was taken in its easiest direction, though a real polycrystal needs the harder ones too.", "clean_boundary": {"method": "r²SCAN", "crystal": "fcc", "sigma": 5, "disorientation_deg": 36.87, "energy_J_m2": 0.999, "excess_volume_A": 0.35, "work_of_separation_J_m2": 2.86, "roomiest_hole_radius_A": 2.02, "roomiest_hole_radius_in_the_bulk_A": 1.79, "repeat_in_coincidence_cells": 1, "found_by": "A search of 1,082 trials on interatomic potentials, ranked by the learned PET-MAD, varied the grains' slide, the boundary's number of atoms and its repeat, at the crystal's composition. r²SCAN relaxed the lowest candidates, and this is the lowest of those that ended soundly, or the simplest that ties with it."}, "in_the_perfect_crystal": [{"defect": "Be on a site", "searched": {"PET-MAD": {"starts": 5, "forms": 1}, "r²SCAN": {"forms": 1}}, "forms": [{"form": "A", "Be": {"neighbours_A": {"Cu": [2.49, 2.49, 2.49, 2.49, 2.49, 2.49, 2.49, 2.49, 2.5, 2.5, 2.5, 2.5]}, "next_atom_beyond_those_A": 3.58, "Voronoi_volume_A3": 11.0, "from_the_nearest_Cu_site_A": 0.0, "Bader_charge_e": 1.26}, "over_the_lowest_form_eV": {"r²SCAN": 0.0}}], "lowest_form_over_the_lowest_state_of_Be_here_eV": {"r²SCAN": 0.0, "PBEsol": 0.0, "RPBE": 0.0}}, {"defect": "Be in place of Cu, with one Cu vacancy", "searched": {"PET-MAD": {"starts": 20, "forms": 4, "paths": 6}, "r²SCAN": {"forms": 4, "paths": 2}}, "forms": [{"form": "A", "Be": {"neighbours_A": {"Cu": [2.48, 2.48, 2.48, 2.48, 2.48, 2.48, 2.49, 2.49, 2.51, 2.51, 2.51, 2.51]}, "next_atom_beyond_those_A": 3.57, "Voronoi_volume_A3": 10.9, "from_the_nearest_Cu_site_A": 0.02, "Bader_charge_e": 1.27}, "emptiest_Cu_site_before_it_was_emptied": {"neighbours_A": {"Cu": [2.53, 2.53, 2.53, 2.53, 2.53, 2.53, 2.53, 2.53, 2.53, 2.53, 2.53, 2.53]}, "next_atom_beyond_those_A": 3.58, "Voronoi_volume_A3": 11.4}, "nearest_atom_to_that_site_now_A": 2.49, "Be_to_that_A": 3.55, "over_the_lowest_form_eV": {"r²SCAN": 0.0}}, {"form": "B", "Be": {"neighbours_A": {"Cu": [2.49, 2.49, 2.49, 2.49, 2.49, 2.49, 2.5, 2.5, 2.5, 2.5, 2.5, 2.52]}, "next_atom_beyond_those_A": 3.57, "Voronoi_volume_A3": 11.0, "from_the_nearest_Cu_site_A": 0.01}, "emptiest_Cu_site_before_it_was_emptied": {"neighbours_A": {"Cu": [2.53, 2.53, 2.53, 2.53, 2.53, 2.53, 2.53, 2.53, 2.53, 2.53, 2.53, 2.53]}, "next_atom_beyond_those_A": 3.58, "Voronoi_volume_A3": 11.4}, "nearest_atom_to_that_site_now_A": 2.49, "Be_to_that_A": 5.06, "over_the_lowest_form_eV": {"r²SCAN": 0.02}}, {"form": "C", "Be": {"neighbours_A": {"Cu": [2.45, 2.46, 2.46, 2.46, 2.46, 2.48, 2.48, 2.49, 2.49, 2.49, 2.49]}, "next_atom_beyond_those_A": 3.54, "Voronoi_volume_A3": 11.4, "from_the_nearest_Cu_site_A": 0.06}, "emptiest_Cu_site_before_it_was_emptied": {"neighbours_A": {"Cu": [2.53, 2.53, 2.53, 2.53, 2.53, 2.53, 2.53, 2.53, 2.53, 2.53, 2.53, 2.53]}, "next_atom_beyond_those_A": 3.58, "Voronoi_volume_A3": 11.4}, "nearest_atom_to_that_site_now_A": 2.45, "Be_to_that_A": 2.59, "over_the_lowest_form_eV": {"r²SCAN": 0.04}}], "lowest_form_over_the_lowest_state_of_Be_here_eV": {"r²SCAN": 1.15, "PBEsol": 1.24, "RPBE": 0.99}, "main_hops": [{"hop": 1, "between_forms": ["C", "C"], "atoms_that_move_A": [["Be", 2.64]], "Be_at_the_top": {"neighbours_A": {"Cu": [2.23, 2.23, 2.23, 2.23, 2.72, 2.72, 2.72, 2.72]}, "next_atom_beyond_those_A": 3.32, "Voronoi_volume_A3": 13.6, "Bader_charge_e": 1.48}, "top_over_its_two_ends_eV": {"r²SCAN": [0.61, 0.61]}, "top_over_the_lowest_form_eV": {"r²SCAN": 0.65}}, {"hop": 2, "between_forms": ["C", "C"], "atoms_that_move_A": [["Cu", 2.38]], "Cu_at_the_top": {"neighbours_A": {"Be": [2.24], "Cu": [2.31, 2.35, 2.42, 2.6, 2.61, 2.83, 2.83]}, "next_atom_beyond_those_A": 3.14, "Voronoi_volume_A3": 14.2, "Bader_charge_e": -0.2}, "top_over_its_two_ends_eV": {"r²SCAN": [0.61, 0.61]}, "top_over_the_lowest_form_eV": {"r²SCAN": 0.65}}], "lowest_route_in_any_direction": {"hops_in_a_repeat": 4, "repeat_A": 2.53, "highest_hop": 2, "migration_barrier_eV": {"r²SCAN": 0.65, "PBEsol": 0.65, "RPBE": 0.58}}}, {"defect": "Be as an interstitial, or on a site beside an interstitial Cu atom", "searched": {"PET-MAD": {"starts": 46, "forms": 3, "paths": 26}, "r²SCAN": {"forms": 2, "paths": 1}}, "forms": [{"form": "A", "Be": {"neighbours_A": {"Cu": [2.01, 2.01, 2.02, 2.02, 2.02, 2.03]}, "next_atom_beyond_those_A": 3.02, "Voronoi_volume_A3": 8.2, "from_the_nearest_Cu_site_A": 1.74, "Bader_charge_e": 1.42}, "over_the_lowest_form_eV": {"r²SCAN": 0.0}}, {"form": "B", "Be": {"neighbours_A": {"Cu": [1.99, 1.99, 2.0, 2.05, 2.06, 2.07]}, "next_atom_beyond_those_A": 2.79, "Voronoi_volume_A3": 8.2, "from_the_nearest_Cu_site_A": 1.64, "Bader_charge_e": 1.43}, "over_the_lowest_form_eV": {"r²SCAN": 0.0}}], "lowest_form_over_the_lowest_state_of_Be_here_eV": {"r²SCAN": 2.03, "PBEsol": 2.07, "RPBE": 1.68}, "main_hops": [{"hop": 1, "between_forms": ["B", "B"], "atoms_that_move_A": [["Be", 2.3]], "Be_at_the_top": {"neighbours_A": {"Cu": [1.89, 1.89, 2.2, 2.2, 2.2, 2.21]}, "next_atom_beyond_those_A": 2.77, "Voronoi_volume_A3": 8.8, "Bader_charge_e": 1.43}, "top_over_its_two_ends_eV": {"r²SCAN": [0.57, 0.57]}, "top_over_the_lowest_form_eV": {"r²SCAN": 0.57}}], "lowest_route_in_any_direction": {"hops_in_a_repeat": 1, "repeat_A": 2.53, "highest_hop": 1, "migration_barrier_eV": {"r²SCAN": 0.57, "PBEsol": 0.58, "RPBE": 0.51}}}], "at_the_boundary": [{"defect": "Be on a site", "searched": {"PET-MAD": {"starts": 22, "forms": 6}, "r²SCAN": {"forms": 1}}, "forms": [{"form": "A", "Be": {"height_A": 1.26, "neighbours_A": {"Cu": [2.19, 2.28, 2.28, 2.29, 2.29, 2.37, 2.37, 2.45, 2.46]}, "next_atom_beyond_those_A": 3.15, "Voronoi_volume_A3": 10.1, "from_the_nearest_Cu_site_A": 0.3, "Bader_charge_e": 1.38}, "over_the_lowest_form_eV": {"r²SCAN": 0.0}}], "lowest_form_over_the_lowest_state_of_Be_here_eV": {"r²SCAN": 0.23, "PBEsol": 0.22, "RPBE": 0.21}}, {"defect": "Be in place of Cu, with one Cu vacancy", "searched": {"PET-MAD": {"starts": 219, "forms": 189, "paths": 252}, "r²SCAN": {"forms": 16, "paths": 8, "further_tops_looked_at": 6}}, "forms": [{"form": "A", "Be": {"height_A": 1.27, "neighbours_A": {"Cu": [2.21, 2.23, 2.25, 2.28, 2.3, 2.31, 2.34, 2.34, 2.37]}, "next_atom_beyond_those_A": 3.11, "Voronoi_volume_A3": 9.5, "from_the_nearest_Cu_site_A": 0.46, "Bader_charge_e": 1.4}, "emptiest_Cu_site_before_it_was_emptied": {"height_A": 1.13, "neighbours_A": {"Cu": [2.27, 2.4, 2.44, 2.44, 2.45, 2.45, 2.47, 2.62, 2.62, 2.7]}, "next_atom_beyond_those_A": 3.44, "Voronoi_volume_A3": 11.8}, "nearest_atom_to_that_site_now_A": 1.78, "Be_to_that_A": 3.99, "over_the_lowest_form_eV": {"r²SCAN": 0.0}}, {"form": "B", "Be": {"height_A": 1.27, "neighbours_A": {"Cu": [2.18, 2.25, 2.27, 2.27, 2.28, 2.36, 2.37, 2.38, 2.42]}, "next_atom_beyond_those_A": 3.18, "Voronoi_volume_A3": 9.7, "from_the_nearest_Cu_site_A": 0.35, "Bader_charge_e": 1.4}, "emptiest_Cu_site_before_it_was_emptied": {"height_A": 1.13, "neighbours_A": {"Cu": [2.27, 2.4, 2.44, 2.44, 2.45, 2.45, 2.47, 2.62, 2.62, 2.7]}, "next_atom_beyond_those_A": 3.44, "Voronoi_volume_A3": 11.8}, "nearest_atom_to_that_site_now_A": 1.7, "Be_to_that_A": 3.58, "over_the_lowest_form_eV": {"r²SCAN": 0.01}}, {"form": "C", "Be": {"height_A": 1.28, "neighbours_A": {"Cu": [2.2, 2.23, 2.26, 2.27, 2.28, 2.31, 2.33, 2.35, 2.36]}, "next_atom_beyond_those_A": 3.14, "Voronoi_volume_A3": 9.4, "from_the_nearest_Cu_site_A": 0.46, "Bader_charge_e": 1.4}, "emptiest_Cu_site_before_it_was_emptied": {"height_A": 1.13, "neighbours_A": {"Cu": [2.27, 2.4, 2.44, 2.44, 2.45, 2.45, 2.47, 2.62, 2.62, 2.7]}, "next_atom_beyond_those_A": 3.44, "Voronoi_volume_A3": 11.8}, "nearest_atom_to_that_site_now_A": 1.78, "Be_to_that_A": 4.78, "over_the_lowest_form_eV": {"r²SCAN": 0.05}}, {"form": "D", "Be": {"height_A": 1.22, "neighbours_A": {"Cu": [2.24, 2.24, 2.31, 2.36, 2.39, 2.41, 2.47, 2.7, 2.71]}, "next_atom_beyond_those_A": 2.9, "Voronoi_volume_A3": 11.4, "from_the_nearest_Cu_site_A": 0.91, "Bader_charge_e": 1.38}, "emptiest_Cu_site_before_it_was_emptied": {"height_A": 1.67, "neighbours_A": {"Cu": [2.45, 2.45, 2.47, 2.53, 2.53, 2.59, 2.6, 2.6, 2.6, 2.61, 2.61]}, "next_atom_beyond_those_A": 3.34, "Voronoi_volume_A3": 12.5}, "nearest_atom_to_that_site_now_A": 1.34, "Be_to_that_A": 1.59, "host_atoms_well_off_their_sites": 4, "over_the_lowest_form_eV": {"r²SCAN": 0.55}}, {"form": "E", "Be": {"height_A": 1.73, "neighbours_A": {"Cu": [2.38, 2.39, 2.44, 2.46, 2.48, 2.49, 2.55, 2.55, 2.56, 2.6]}, "next_atom_beyond_those_A": 3.33, "Voronoi_volume_A3": 12.6, "from_the_nearest_Cu_site_A": 0.07, "Bader_charge_e": 1.29}, "emptiest_Cu_site_before_it_was_emptied": {"height_A": 1.13, "neighbours_A": {"Cu": [2.27, 2.4, 2.44, 2.44, 2.45, 2.45, 2.47, 2.62, 2.62, 2.7]}, "next_atom_beyond_those_A": 3.44, "Voronoi_volume_A3": 11.8}, "nearest_atom_to_that_site_now_A": 1.73, "Be_to_that_A": 2.49, "over_the_lowest_form_eV": {"r²SCAN": 0.57}}], "lowest_form_over_the_lowest_state_of_Be_here_eV": {"r²SCAN": 0.58, "PBEsol": 0.57, "RPBE": 0.47}, "main_hops": [{"hop": 1, "between_forms": ["one that isn't listed", "one that isn't listed"], "atoms_that_move_A": [["Cu", 1.37], ["Cu", 1.15], ["Cu", 0.88]], "Cu_at_the_top": {"height_A": 1.16, "neighbours_A": {"Cu": [2.35, 2.4, 2.41, 2.42, 2.51, 2.52, 2.65, 2.68, 2.75]}, "next_atom_beyond_those_A": 3.0, "Voronoi_volume_A3": 13.0, "Bader_charge_e": 0.01}, "top_over_the_lowest_form_eV": {"r²SCAN": 0.69}}, {"hop": 2, "between_forms": ["one that isn't listed", "one that isn't listed"], "atoms_that_move_A": [["Cu", 1.37], ["Cu", 1.12], ["Cu", 0.9], ["Cu", 0.88]], "Cu_at_the_top": {"height_A": 1.16, "neighbours_A": {"Cu": [2.36, 2.39, 2.43, 2.48, 2.49, 2.52, 2.62, 2.69, 2.77, 2.94]}, "next_atom_beyond_those_A": 3.28, "Voronoi_volume_A3": 13.0, "Bader_charge_e": 0.01}, "top_over_the_lowest_form_eV": {"r²SCAN": 0.72}}, {"hop": 3, "between_forms": ["one that isn't listed", "one that isn't listed"], "atoms_that_move_A": [["Cu", 1.23], ["Cu", 0.84], ["Cu", 0.84]], "Cu_at_the_top": {"height_A": 1.28, "neighbours_A": {"Cu": [2.35, 2.39, 2.4, 2.45, 2.52, 2.52, 2.59, 2.79, 2.84, 2.88]}, "next_atom_beyond_those_A": 3.04, "Voronoi_volume_A3": 12.7}, "top_over_the_lowest_form_eV": {"r²SCAN": 0.72}}, {"hop": 4, "between_forms": ["E", "D"], "atoms_that_move_A": [["Be", 1.63], ["Cu", 1.08], ["Cu", 0.88], ["Cu", 0.84]], "Be_at_the_top": {"height_A": 1.2, "neighbours_A": {"Cu": [2.35, 2.38, 2.39, 2.41, 2.42, 2.44]}, "next_atom_beyond_those_A": 2.68, "Voronoi_volume_A3": 12.8, "Bader_charge_e": 1.34}, "top_over_its_two_ends_eV": {"r²SCAN": [0.17, 0.19]}, "top_over_the_lowest_form_eV": {"r²SCAN": 0.74}}], "lowest_route_along_[001]": {"hops_in_a_repeat": 9, "repeat_A": {"[001]": 1.79, "[1-20]": 4.0}, "highest_hop": 4, "migration_barrier_eV": {"r²SCAN": 0.74, "PBEsol": 0.74, "RPBE": 0.73}}, "lowest_route_along_[1-20]": {"hops_in_a_repeat": 9, "repeat_A": {"[001]": 1.79, "[1-20]": 4.0}, "highest_hop": 4, "migration_barrier_eV": {"r²SCAN": 0.74, "PBEsol": 0.74, "RPBE": 0.73}}}, {"defect": "Be as an interstitial, or on a site beside an interstitial Cu atom", "searched": {"PET-MAD": {"starts": 154, "forms": 27, "paths": 270}, "r²SCAN": {"forms": 6, "paths": 6, "further_tops_looked_at": 4}}, "forms": [{"form": "A", "Be": {"height_A": 0.0, "neighbours_A": {"Cu": [2.15, 2.16, 2.24, 2.24, 2.24, 2.24, 2.27, 2.46, 2.46]}, "next_atom_beyond_those_A": 2.94, "Voronoi_volume_A3": 9.2, "from_the_nearest_Cu_site_A": 1.96, "Bader_charge_e": 1.46}, "over_the_lowest_form_eV": {"r²SCAN": 0.0}}, {"form": "B", "Be": {"height_A": 1.21, "neighbours_A": {"Cu": [2.23, 2.26, 2.27, 2.32, 2.35, 2.37, 2.37, 2.6, 2.71, 2.72, 2.88]}, "next_atom_beyond_those_A": 3.32, "Voronoi_volume_A3": 10.6, "from_the_nearest_Cu_site_A": 0.16, "Bader_charge_e": 1.43}, "Cu_atom_farthest_off_a_site": {"height_A": 0.08, "neighbours_A": {"Be": [2.23], "Cu": [2.25, 2.29, 2.31, 2.35, 2.35, 2.38, 2.54, 2.62, 2.72, 2.9]}, "next_atom_beyond_those_A": 3.63, "Voronoi_volume_A3": 10.2, "from_the_nearest_Cu_site_A": 1.94}, "Be_to_that_A": 2.23, "host_atoms_well_off_their_sites": 1, "over_the_lowest_form_eV": {"r²SCAN": 0.53}}, {"form": "C", "Be": {"height_A": 1.22, "neighbours_A": {"Cu": [2.23, 2.26, 2.27, 2.32, 2.35, 2.36, 2.37, 2.61, 2.71, 2.76, 2.86]}, "next_atom_beyond_those_A": 3.31, "Voronoi_volume_A3": 10.6, "from_the_nearest_Cu_site_A": 0.17, "Bader_charge_e": 1.43}, "Cu_atom_farthest_off_a_site": {"height_A": 0.07, "neighbours_A": {"Be": [2.23], "Cu": [2.25, 2.29, 2.31, 2.35, 2.36, 2.38, 2.54, 2.62, 2.74, 2.89]}, "next_atom_beyond_those_A": 3.63, "Voronoi_volume_A3": 10.2, "from_the_nearest_Cu_site_A": 1.95}, "Be_to_that_A": 2.23, "host_atoms_well_off_their_sites": 1, "over_the_lowest_form_eV": {"r²SCAN": 0.53}}, {"form": "D", "Be": {"height_A": 2.43, "neighbours_A": {"Cu": [2.11, 2.18, 2.2, 2.2, 2.21, 2.33, 2.33, 2.37, 2.38]}, "next_atom_beyond_those_A": 2.85, "Voronoi_volume_A3": 9.0, "from_the_nearest_Cu_site_A": 0.87, "Bader_charge_e": 1.47}, "Cu_atom_farthest_off_a_site": {"height_A": 0.05, "neighbours_A": {"Cu": [2.36, 2.36, 2.38, 2.4, 2.51, 2.6, 2.62, 2.64, 2.71, 2.71]}, "next_atom_beyond_those_A": 3.2, "Voronoi_volume_A3": 12.7, "from_the_nearest_Cu_site_A": 1.63}, "Be_to_that_A": 4.06, "host_atoms_well_off_their_sites": 3, "over_the_lowest_form_eV": {"r²SCAN": 1.13}}], "lowest_form_over_the_lowest_state_of_Be_here_eV": {"r²SCAN": 0.0, "PBEsol": 0.0, "RPBE": 0.0}, "main_hops": [{"hop": 1, "between_forms": ["A", "C"], "atoms_that_move_A": [["Be", 2.19], ["Cu", 2.08]], "Be_at_the_top": {"height_A": 0.55, "neighbours_A": {"Cu": [2.14, 2.16, 2.26, 2.3, 2.37, 2.44, 2.49, 2.57]}, "next_atom_beyond_those_A": 2.78, "Voronoi_volume_A3": 10.7, "Bader_charge_e": 1.43}, "top_over_its_two_ends_eV": {"r²SCAN": [0.94, 0.41]}, "top_over_the_lowest_form_eV": {"r²SCAN": 0.94}}, {"hop": 2, "between_forms": ["A", "B"], "atoms_that_move_A": [["Be", 2.17], ["Cu", 2.08]], "Be_at_the_top": {"height_A": 0.56, "neighbours_A": {"Cu": [2.14, 2.16, 2.26, 2.3, 2.37, 2.45, 2.5, 2.57]}, "next_atom_beyond_those_A": 2.73, "Voronoi_volume_A3": 10.7, "Bader_charge_e": 1.43}, "top_over_its_two_ends_eV": {"r²SCAN": [0.94, 0.42]}, "top_over_the_lowest_form_eV": {"r²SCAN": 0.94}}, {"hop": 3, "between_forms": ["D", "one that isn't listed"], "atoms_that_move_A": [["Cu", 1.91], ["Cu", 1.53]], "Cu_at_the_top": {"height_A": 0.79, "neighbours_A": {"Be": [2.11], "Cu": [2.36, 2.39, 2.4, 2.44, 2.44, 2.48, 2.6, 2.83]}, "next_atom_beyond_those_A": 3.11, "Voronoi_volume_A3": 12.0, "Bader_charge_e": -0.32}, "top_over_the_lowest_form_eV": {"r²SCAN": 1.37}}, {"hop": 4, "between_forms": ["D", "C"], "atoms_that_move_A": [["Be", 2.97], ["Cu", 1.41], ["Cu", 1.25]], "Be_at_the_top": {"height_A": 1.74, "neighbours_A": {"Cu": [2.14, 2.21, 2.21, 2.39, 2.62, 2.62]}, "next_atom_beyond_those_A": 2.76, "Voronoi_volume_A3": 12.1, "Bader_charge_e": 1.4}, "top_over_its_two_ends_eV": {"r²SCAN": [0.31, 0.91]}, "top_over_the_lowest_form_eV": {"r²SCAN": 1.44}}], "lowest_route_along_[001]": {"hops_in_a_repeat": 3, "repeat_A": {"[001]": 3.58, "[1-20]": 0.0}, "highest_hop": 2, "migration_barrier_eV": {"r²SCAN": 0.94, "PBEsol": 0.92, "RPBE": 0.84}}, "lowest_route_along_[1-20]": {"hops_in_a_repeat": 5, "repeat_A": {"[001]": 1.79, "[1-20]": 4.0}, "highest_hop": 4, "migration_barrier_eV": {"r²SCAN": 1.44, "PBEsol": 1.46, "RPBE": 1.32}}}], "result": {"in the perfect crystal": {"carried_in_r²SCAN_by": "Be in place of Cu, with one Cu vacancy", "activation_energy_eV": {"r²SCAN": 1.79, "PBEsol": 1.89, "RPBE": 1.57}}, "along [001]": {"carried_in_r²SCAN_by": "Be as an interstitial, or on a site beside an interstitial Cu atom", "activation_energy_eV": {"r²SCAN": 0.94, "PBEsol": 0.92, "RPBE": 0.84}}, "along [1-20]": {"carried_in_r²SCAN_by": "Be in place of Cu, with one Cu vacancy", "activation_energy_eV": {"r²SCAN": 1.33, "PBEsol": 1.31, "RPBE": 1.2}}, "segregation_energy_eV_negative_if_bound": {"r²SCAN": -0.5, "PBEsol": -0.53, "RPBE": -0.5}, "easiest_top_over_the_lowest_state_in_the_perfect_crystal_eV": {"r²SCAN": 0.44, "PBEsol": 0.39, "RPBE": 0.34}, "easiest_direction_less_the_perfect_crystal_eV": {"r²SCAN": -0.85, "PBEsol": -0.97, "RPBE": -0.74}, "agreement": "The methods agree on the sign. In r²SCAN, PBEsol and RPBE the activation energy is lower along the boundary. They span 0.23 eV, or 24% of the largest.", "with_the_segregation_energy_counted": {"about": "That difference plus the segregation energy is the change in the activation energy of the flux of Be, while it's dilute and in equilibrium with the perfect crystal. A strongly bound one soon fills its sites, and then gains less.", "easiest_direction_less_the_perfect_crystal_eV": {"r²SCAN": -1.35, "PBEsol": -1.5, "RPBE": -1.23}, "agreement": "The methods agree on the sign. In r²SCAN, PBEsol and RPBE that flux has a lower activation energy along the boundary. They span 0.27 eV, or 18% of the largest."}, "log10_rates": {"about": "The common logarithm of (kT/h) exp(−E/kT), per second, with that activation energy as E. The prefactor is assumed, and entropies and correlation are left out, so it may be off by a few powers of ten.", "at_100_C": {"easiest direction": {"r²SCAN": 0.2, "PBEsol": 0.5, "RPBE": 1.5, "spread": 1.3}, "perfect crystal": {"r²SCAN": -11.3, "PBEsol": -12.6, "RPBE": -8.3, "spread": 4.3}}, "at_400_C": {"easiest direction": {"r²SCAN": 6.1, "PBEsol": 6.3, "RPBE": 6.9, "spread": 0.8}, "perfect crystal": {"r²SCAN": -0.3, "PBEsol": -1.0, "RPBE": 1.4, "spread": 2.4}}}}, "structures": {"of": "Be as an interstitial, or on a site beside an interstitial Cu atom, at the boundary, relaxed in r²SCAN", "cell_A": [[10.727, 0.0, 0.0], [3.5757, 7.9954, 0.0], [0.0, 0.0, 24.6857]], "boundary_at_z_A": 12.34, "symbols": "Cu Cu Cu Cu Cu Cu Cu Cu Cu Cu Cu Cu Cu Cu Cu Cu Cu Cu Cu Cu Cu Cu Cu Cu Cu Cu Cu Cu Cu Cu Cu Cu Cu Cu Cu Cu Cu Cu Cu Cu Cu Cu Cu Cu Cu Cu Cu Cu Cu Cu Cu Cu Cu Cu Cu Cu Cu Cu Cu Cu Cu Cu Cu Cu Cu Cu Cu Cu Cu Cu Cu Cu Cu Cu Cu Cu Cu Cu Cu Cu Cu Cu Cu Cu Cu Cu Cu Cu Cu Cu Cu Cu Cu Cu Cu Cu Cu Cu Cu Cu Cu Cu Cu Cu Cu Cu Cu Cu Cu Cu Cu Cu Cu Cu Cu Cu Cu Cu Cu Cu Cu Cu Cu Cu Cu Cu Cu Cu Cu Cu Cu Cu Cu Cu Cu Cu Cu Cu Cu Cu Cu Cu Cu Cu Cu Cu Cu Cu Cu Cu Cu Cu Cu Cu Cu Cu Cu Cu Cu Cu Cu Cu Cu Cu Cu Cu Cu Cu Cu Cu Cu Cu Cu Cu Cu Cu Cu Cu Cu Cu Be", "lowest_form_A": [[-0.89, 3.9, 0.0], [0.89, 2.36, 1.13], [2.68, 0.77, 1.67], [2.68, 0.77, 23.01], [0.89, 2.36, 23.55], [2.68, 3.9, 0.0], [4.47, 2.36, 1.13], [6.26, 0.77, 1.67], [6.26, 0.77, 23.01], [4.47, 2.36, 23.55], [0.89, 7.9, 0.0], [2.68, 6.36, 1.13], [4.47, 4.77, 1.67], [4.47, 4.77, 23.01], [2.68, 6.36, 23.55], [6.26, 3.9, 0.0], [8.04, 2.36, 1.13], [9.83, 0.77, 1.67], [9.83, 0.77, 23.01], [8.04, 2.36, 23.55], [4.47, 7.9, 0.0], [6.26, 6.36, 1.13], [8.04, 4.77, 1.67], [8.04, 4.77, 23.01], [6.26, 6.36, 23.55], [8.04, 7.9, 0.0], [9.83, 6.36, 1.13], [11.62, 4.77, 1.67], [11.62, 4.77, 23.01], [9.83, 6.36, 23.55], [-0.89, 3.21, 2.56], [0.89, 1.57, 3.4], [0.89, 3.98, 4.15], [-0.9, 2.39, 4.96], [0.89, 0.78, 5.77], [0.89, 3.18, 6.55], [2.67, 1.58, 7.34], [0.88, -0.02, 8.16], [0.89, 2.39, 8.93], [2.67, 0.77, 9.74], [-0.88, 3.17, 10.67], [0.92, 1.59, 11.21], [2.76, -0.03, 12.34], [0.92, 1.58, 13.47], [-0.88, 3.17, 14.02], [2.67, 0.77, 14.95], [0.89, 2.39, 15.75], [0.88, -0.02, 16.52], [2.67, 1.58, 17.34], [0.89, 3.18, 18.14], [0.89, 0.78, 18.92], [-0.9, 2.39, 19.73], [0.89, 3.98, 20.54], [0.89, 1.57, 21.29], [-0.9, 3.21, 22.13], [2.68, 3.21, 2.56], [4.47, 1.57, 3.39], [4.47, 3.98, 4.15], [2.68, 2.39, 4.96], [4.47, 0.79, 5.75], [4.47, 3.18, 6.55], [6.27, 1.59, 7.35], [4.47, -0.0, 8.1], [4.46, 2.38, 8.93], [6.27, 0.77, 9.74], [2.68, 3.19, 10.66], [4.46, 1.6, 11.2], [6.18, -0.02, 12.34], [4.46, 1.59, 13.48], [2.68, 3.19, 14.03], [6.27, 0.77, 14.95], [4.46, 2.38, 15.76], [4.47, -0.0, 16.58], [6.27, 1.59, 17.33], [4.47, 3.18, 18.14], [4.47, 0.79, 18.93], [2.68, 2.39, 19.73], [4.47, 3.98, 20.54], [4.47, 1.57, 21.29], [2.68, 3.2, 22.13], [0.89, 7.2, 2.56], [2.68, 5.56, 3.4], [2.68, 7.98, 4.15], [0.9, 6.38, 4.96], [2.68, 4.77, 5.77], [2.68, 7.18, 6.54], [4.46, 5.57, 7.36], [2.68, 3.97, 8.16], [2.68, 6.39, 8.93], [4.45, 4.75, 9.76], [0.9, 7.19, 10.65], [2.68, 5.6, 11.21], [4.46, 4.03, 12.34], [2.68, 5.6, 13.48], [0.9, 7.19, 14.04], [4.45, 4.74, 14.93], [2.68, 6.39, 15.76], [2.68, 3.96, 16.52], [4.46, 5.57, 17.33], [2.68, 7.18, 18.14], [2.68, 4.77, 18.92], [0.9, 6.38, 19.73], [2.68, 7.98, 20.54], [2.68, 5.56, 21.29], [0.89, 7.2, 22.13], [6.26, 3.21, 2.56], [8.05, 1.57, 3.4], [8.05, 3.99, 4.15], [6.26, 2.39, 4.96], [8.05, 0.78, 5.77], [8.05, 3.19, 6.56], [9.83, 1.58, 7.36], [8.06, -0.01, 8.17], [8.05, 2.4, 8.94], [9.84, 0.76, 9.78], [6.24, 3.17, 10.65], [8.03, 1.58, 11.21], [9.84, 0.06, 12.34], [8.03, 1.58, 13.48], [6.24, 3.17, 14.04], [9.84, 0.76, 14.91], [8.05, 2.4, 15.75], [8.06, -0.01, 16.52], [9.83, 1.58, 17.32], [8.05, 3.19, 18.13], [8.05, 0.78, 18.92], [6.26, 2.39, 19.73], [8.05, 3.99, 20.53], [8.05, 1.57, 21.29], [6.26, 3.21, 22.13], [4.47, 7.2, 2.56], [6.26, 5.56, 3.4], [6.25, 7.98, 4.14], [4.47, 6.38, 4.96], [6.26, 4.78, 5.78], [6.25, 7.18, 6.54], [8.04, 5.58, 7.38], [6.26, 3.98, 8.18], [6.23, 6.39, 8.9], [8.05, 4.75, 9.79], [4.46, 7.19, 10.64], [6.22, 5.58, 11.19], [8.04, 3.93, 12.34], [6.22, 5.59, 13.5], [4.46, 7.19, 14.04], [8.04, 4.75, 14.9], [6.23, 6.39, 15.78], [6.25, 3.97, 16.5], [8.04, 5.58, 17.31], [6.25, 7.18, 18.15], [6.26, 4.78, 18.9], [4.47, 6.38, 19.73], [6.26, 7.98, 20.54], [6.26, 5.56, 21.28], [4.47, 7.2, 22.13], [8.04, 7.2, 2.56], [9.83, 5.56, 3.4], [9.84, 7.98, 4.14], [8.05, 6.38, 4.97], [9.83, 4.78, 5.78], [9.84, 7.18, 6.54], [11.63, 5.58, 7.36], [9.84, 3.98, 8.19], [9.86, 6.4, 8.91], [11.64, 4.75, 9.76], [8.04, 7.23, 10.45], [9.86, 5.59, 11.19], [11.64, 4.04, 12.34], [9.86, 5.58, 13.5], [8.04, 7.23, 14.23], [11.64, 4.75, 14.92], [9.86, 6.4, 15.78], [9.84, 3.98, 16.5], [11.63, 5.57, 17.33], [9.84, 7.18, 18.15], [9.83, 4.78, 18.9], [8.04, 6.38, 19.72], [9.84, 7.98, 20.54], [9.83, 5.56, 21.28], [8.05, 7.2, 22.13], [8.04, 6.2, 12.34]], "top_of_the_easiest_route_A": [[-0.89, 3.9, 0.0], [0.89, 2.36, 1.13], [2.68, 0.77, 1.67], [2.68, 0.77, 23.01], [0.89, 2.36, 23.55], [2.68, 3.9, 0.0], [4.47, 2.36, 1.13], [6.26, 0.77, 1.67], [6.26, 0.77, 23.01], [4.47, 2.36, 23.55], [0.89, 7.9, 0.0], [2.68, 6.36, 1.13], [4.47, 4.77, 1.67], [4.47, 4.77, 23.01], [2.68, 6.36, 23.55], [6.26, 3.9, 0.0], [8.04, 2.36, 1.13], [9.83, 0.77, 1.67], [9.83, 0.77, 23.01], [8.04, 2.36, 23.55], [4.47, 7.9, 0.0], [6.26, 6.36, 1.13], [8.04, 4.77, 1.67], [8.04, 4.77, 23.01], [6.26, 6.36, 23.55], [8.04, 7.9, 0.0], [9.83, 6.36, 1.13], [11.62, 4.77, 1.67], [11.62, 4.77, 23.01], [9.83, 6.36, 23.55], [-0.9, 3.23, 2.56], [0.89, 1.6, 3.4], [0.88, 4.03, 4.16], [-0.91, 2.45, 4.96], [0.88, 0.86, 5.76], [0.88, 3.27, 6.56], [2.67, 1.7, 7.36], [0.87, 0.11, 8.11], [0.86, 2.5, 8.94], [2.67, 0.93, 9.76], [-0.94, 3.31, 10.66], [0.85, 1.77, 11.24], [2.71, 0.02, 12.24], [0.94, 1.42, 13.49], [-0.8, 3.03, 14.07], [2.69, 0.62, 14.98], [0.91, 2.26, 15.79], [0.91, -0.15, 16.55], [2.7, 1.47, 17.35], [0.91, 3.08, 18.16], [0.9, 0.7, 18.93], [-0.89, 2.32, 19.73], [0.9, 3.93, 20.55], [0.9, 1.53, 21.29], [-0.89, 3.18, 22.13], [2.68, 3.23, 2.56], [4.46, 1.6, 3.4], [4.46, 4.03, 4.16], [2.67, 2.45, 4.96], [4.45, 0.86, 5.77], [4.46, 3.28, 6.56], [6.24, 1.69, 7.35], [4.45, 0.1, 8.15], [4.47, 2.53, 8.96], [6.27, 0.94, 9.72], [2.68, 3.31, 10.66], [4.52, 1.72, 11.22], [6.24, 0.06, 12.36], [4.42, 1.42, 13.5], [2.63, 3.05, 14.12], [6.26, 0.57, 14.91], [4.48, 2.25, 15.77], [4.49, -0.15, 16.52], [6.28, 1.46, 17.32], [4.49, 3.08, 18.14], [4.49, 0.7, 18.92], [2.7, 2.32, 19.74], [4.48, 3.93, 20.54], [4.48, 1.53, 21.29], [2.69, 3.18, 22.13], [0.89, 7.22, 2.56], [2.68, 5.6, 3.41], [2.67, 8.03, 4.15], [0.88, 6.44, 4.96], [2.67, 4.86, 5.79], [2.66, 7.27, 6.54], [4.46, 5.69, 7.4], [2.65, 4.08, 8.19], [2.62, 6.52, 8.91], [4.42, 4.9, 9.77], [0.85, 7.32, 10.64], [2.61, 5.73, 11.19], [4.36, 3.73, 12.54], [2.76, 5.47, 13.47], [0.93, 7.03, 13.98], [4.47, 4.59, 14.99], [2.7, 6.26, 15.76], [2.68, 3.86, 16.55], [4.48, 5.47, 17.35], [2.69, 7.08, 18.15], [2.7, 4.7, 18.93], [0.9, 6.32, 19.74], [2.69, 7.93, 20.54], [2.69, 5.53, 21.3], [0.9, 7.18, 22.13], [6.25, 3.23, 2.56], [8.03, 1.6, 3.4], [8.03, 4.03, 4.16], [6.24, 2.45, 4.96], [8.02, 0.86, 5.76], [8.02, 3.28, 6.56], [9.8, 1.69, 7.35], [8.01, 0.1, 8.15], [7.99, 2.56, 8.95], [9.73, 0.96, 9.75], [6.23, 3.54, 10.83], [7.95, 1.73, 11.24], [9.89, 0.02, 12.34], [8.12, 1.42, 13.5], [6.28, 2.92, 14.07], [9.88, 0.6, 14.93], [8.09, 2.24, 15.77], [8.07, -0.15, 16.51], [9.85, 1.46, 17.34], [8.06, 3.08, 18.14], [8.06, 0.7, 18.92], [6.27, 2.32, 19.72], [8.05, 3.93, 20.54], [8.05, 1.53, 21.29], [6.26, 3.18, 22.13], [4.47, 7.22, 2.56], [6.25, 5.6, 3.41], [6.25, 8.02, 4.16], [4.46, 6.44, 4.98], [6.24, 4.85, 5.79], [6.24, 7.26, 6.59], [8.01, 5.68, 7.41], [6.23, 4.11, 8.21], [6.23, 6.49, 9.11], [8.02, 4.9, 9.81], [4.34, 7.49, 10.42], [4.97, 5.92, 11.91], [8.16, 3.86, 12.49], [6.34, 5.24, 13.6], [4.56, 7.03, 14.09], [8.12, 4.58, 15.01], [6.29, 6.25, 15.8], [6.28, 3.84, 16.52], [8.07, 5.47, 17.36], [6.28, 7.09, 18.16], [6.27, 4.7, 18.92], [4.48, 6.32, 19.74], [6.27, 7.93, 20.54], [6.26, 5.53, 21.29], [4.47, 7.18, 22.13], [8.04, 7.22, 2.56], [9.82, 5.6, 3.41], [9.82, 8.03, 4.15], [8.03, 6.44, 4.98], [9.81, 4.85, 5.79], [9.81, 7.26, 6.55], [11.6, 5.67, 7.37], [9.81, 4.08, 8.18], [9.83, 6.51, 8.93], [11.58, 4.86, 9.79], [8.11, 7.4, 10.53], [9.77, 5.73, 11.24], [11.62, 4.09, 12.35], [9.83, 5.47, 13.51], [8.0, 7.01, 13.98], [11.65, 4.66, 14.93], [9.85, 6.26, 15.78], [9.88, 3.85, 16.55], [11.64, 5.47, 17.35], [9.85, 7.09, 18.15], [9.85, 4.7, 18.93], [8.06, 6.32, 19.74], [9.84, 7.93, 20.54], [9.84, 5.53, 21.3], [8.05, 7.18, 22.13], [7.34, 5.85, 11.79]]}, "run_times": ["search for forms and paths on the learned potential PET-MAD, 17 runs (107 to 181 atoms): 2 to 859 s each on 8 vCPUs (AMD EPYC, Intel Xeon).", "search for forms and paths on the learned potential PET-MAD, 2 runs (179 to 181 atoms): 2,408 to 3,222 s each on 16 vCPUs (AMD EPYC, Intel Xeon).", "force constants on the learned potential PET-MAD, from which DFT's optimiser starts, 16 runs (179 to 181 atoms): 62 to 388 s each on 8 vCPUs (AMD EPYC, Intel Xeon).", "r²SCAN relaxations of forms, paths and saddles in the DFT code, 18 runs (179 to 181 atoms): 12 to 92 s each on one H100.", "r²SCAN single point, with a search for lower electronic states, in the DFT code, 27 runs (107 to 181 atoms): 33 to 87 s each on one H100.", "PBEsol stresses of the perfect crystal, for its lattice, in the DFT code (1 atoms): 4 s on 16 vCPUs (AMD EPYC).", "PBEsol single point, with a search for lower electronic states, in the DFT code, 9 runs (179 to 181 atoms): 28 to 40 s each on one H100.", "RPBE stresses of the perfect crystal, for its lattice, in the DFT code (1 atoms): 5 s on 16 vCPUs (AMD EPYC).", "RPBE single point, with a search for lower electronic states, in the DFT code, 9 runs (179 to 181 atoms): 29 to 50 s each on one H100.", "r²SCAN single point, with a search for lower electronic states, in the DFT code, 2 runs (108 to 180 atoms): 371 to 819 s each on 16 vCPUs (AMD EPYC).", "PBEsol single point, with a search for lower electronic states, in the DFT code (180 atoms): 609 s on 16 vCPUs (AMD EPYC).", "RPBE single point, with a search for lower electronic states, in the DFT code (180 atoms): 500 s on 16 vCPUs (AMD EPYC).", "r²SCAN relaxations of forms, paths and saddles in the DFT code, 9 runs (107 to 109 atoms): 183 to 1,012 s each on 8 vCPUs (AMD EPYC 9755).", "PBEsol single point, with a search for lower electronic states, in the DFT code, 9 runs (107 to 109 atoms): 311 to 701 s each on 8 vCPUs (AMD EPYC, AMD EPYC 9755).", "RPBE single point, with a search for lower electronic states, in the DFT code, 9 runs (107 to 109 atoms): 339 to 714 s each on 8 vCPUs (AMD EPYC, AMD EPYC 9755)."]}